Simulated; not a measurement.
{"formula": "GaSiSe3", "space_group": "P-31m", "property": "effective masses", "method": {"name": "r²SCAN+rVV10 without spin–orbit coupling or phonons, as the bare bands' conductivity masses, averaged over each edge's carriers at 300 K", "program": "The DFT code and BoltzTraP2 26.3.1", "known_error": "In our tests against HSE06 with spin–orbit coupling, r²SCAN's mean masses were 8% off for the electrons of 12 semiconductors and 13% off for the holes of nine, which were mostly too light."}, "notes": ["A carrier's mass is the harmonic mean over directions.", "The distance to the next band is the least at one k-point, among the states within 0.1 eV of the edge.", "Coordinates of k are in the reciprocal axes of the conventional cell.", "The remaining notes are on the crystal's structure and ground state.", "The gap in r²SCAN+rVV10 is typically 20 to 30% too narrow, by our tests."], "structure": {"cell": {"a": 6.315, "c": 6.682}, "sites": [["Ga", "2c", "1/3", "2/3", 0], ["Si", "2e", 0, 0, 0.1688], ["Se", "6k", 0.3505, 0, 0.2493]], "relaxed_in": "r²SCAN+rVV10", "starting_structure": "a calculated one from the Alexandria database"}, "values": {"electron_mass_mₑ": 0.27, "electron_masses_by_direction_mₑ": {"in the ab plane": 0.24, "along c": 0.33}, "electron_density_of_states_mass_mₑ": 0.28, "effective_density_of_conduction_states_at_300_K_per_cm3": 3.7e+18, "conduction_bottom_at": "Γ", "distance_to_the_next_conduction_band_eV": 0.1, "hole_mass_mₑ": 1.0, "hole_masses_by_direction_mₑ": {"in the ab plane": 1.8, "along c": 0.55}, "hole_density_of_states_mass_mₑ": 4.7, "effective_density_of_valence_states_at_300_K_per_cm3": 2.6e+20, "valence_top_at": "near k = (0.32, 0.2, 0.12)", "distance_to_the_next_valence_band_eV": 0.03}, "ground_state": {"method": "r²SCAN+rVV10", "program": "dft", "energy_above_hull_meV_per_atom": 58, "magnetic_order": "none"}, "run_times": {"this_property": ["r²SCAN+rVV10 single point with band energies, 2 runs (10 atoms, 4×4×4 k-mesh): 7 s (bands at 1 k-point) and 12 s (bands at 40 k-points) on 4 vCPUs (AMD EPYC).", "r²SCAN+rVV10 single point with band energies, 5 runs (10 atoms, 4×4×4 k-mesh): from 7 s (bands at 139 k-points) to 14 s (bands at 320 k-points) on 16 vCPUs (AMD EPYC), summing to 55 s.", "BoltzTraP2, band interpolation and Boltzmann transport (10 atoms, 4 bands, 610 irreducible k-points): 20 s on 4 vCPUs (AMD EPYC).", "Together these used 17 vCPU-minutes."]}}